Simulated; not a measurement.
{"formula": "KAsF6", "space_group": "R-3", "property": "band gap", "method": {"name": "HSE06, without phonons or spin–orbit coupling, but for the values that name the coupling", "program": "dft"}, "values": {"band_gap_eV": 8.15, "gap_type": "direct", "valence_top_at": "Γ", "conduction_bottom_at": "Γ", "least_direct_gap_eV": 8.15, "band_gap_with_spin_orbit_eV": 8.15}, "structure": {"cell": {"a": 7.303, "c": 7.17}, "sites": [["K", "3a", 0, 0, 0], ["As", "3b", 0, 0, 0.5], ["F", "18f", 0.0682, 0.2181, 0.6421]], "relaxed_in": "r²SCAN", "starting_structure": "a measured one from the Crystallography Open Database"}, "ground_state": {"method": "r²SCAN", "program": "dft", "energy_above_hull_meV_per_atom": 0, "band_gap_eV": 6.55, "magnetic_order": "none"}, "notes_on_the_results": {"notes": ["Spin–orbit coupling doesn't change the gap in r²SCAN on this structure, and so is taken not to change HSE06's."], "on_the_method": {"known_error": "In our tests on 19 halides to which it gave over 6 eV, HSE06 was 2 eV narrower than the measured gap on average."}}, "run_times": {"this_property": ["HSE06 single point with band energies (8 atoms, 54 k-points, bands at 2 k-points): 11 s on 16 vCPUs (AMD EPYC).", "r²SCAN+SOC single point with band energies (8 atoms, 100 k-points, with a search for the band edges over many further k-points): 9 s on 16 vCPUs (Intel Xeon).", "Together these used 5.3 vCPU-minutes.", "Of these, the runs added for a study of the band edges with spin–orbit coupling (methods run: r²SCAN+SOC) used 2.4 vCPU-minutes.", "A calculation may also rest on runs that weren't added for it."]}}